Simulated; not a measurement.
{"formula": "ZnTe", "space_group": "F-43m", "property": "a dopant's or impurity's charge states, levels and formation energy", "of": {"defect": "Zr on Zn's site"}, "series": ["Guests on Zn's site in ZnTe (F-43m)", "Zr on Zn's site in different crystals"], "results": {"r²SCAN+rVV10": {"method": {"name": "r²SCAN+rVV10 supercell at one k-point, searched from several starting structures in PBEsol, corrected for its size, and set against HSE06's band edges, with the energies of the states that are stable or nearly so from a larger supercell of 128 atoms", "program": "VASP 6.6.1 for the supercells and the alignment of the band edges, and our DFT code for the host's permittivities, gap in HSE06 and competing phases, with our own scripts for the search, the relaxations and the size correction", "known_error": "As it's run here, against 33 measured levels of 4d and 5d metals on a site (21 in Si or Ge), this method was 0.18 eV off on average, or 14% of the gap (35% at worst), and mostly too high, where guessing mid-gap is 26% off. Any that it didn't find in the gap (5) count as at its edge. That passed our mark. The tests of the method as it's run here weren't blind: the calculation, and our rules for which values count, were refined after results on those cases had been seen, though nothing was fitted to them. Formation energies were checked only for 8 interstitial 3d metals in Si, and were 0.43 eV (16%) from measured ones on average, and mostly too low.", "formation_energies": "They are VASP's, all lowered by 0.02 eV, which is our DFT code's difference from it on single points at a charge of +1, each with its own elements. That is because VASP's PAW files here are lighter."}, "values": {"host_band_gap_in_HSE06_eV": 2.32, "stable_charges": [2, 1, 0, -1], "transition_levels": [{"charges": "+2/+1", "above_valence_band_eV": 0.7, "below_conduction_band_eV": 1.62}, {"charges": "+1/0", "above_valence_band_eV": 1.33, "below_conduction_band_eV": 1.0}, {"charges": "0/-1", "above_valence_band_eV": 1.99, "below_conduction_band_eV": 0.34}], "formation_energy_with_fermi_level_at_valence_band_top_eV": {"+2": 0.27, "+1": 0.97, "0": 2.3, "-1": 4.29, "-2": 6.94, "-3": 9.56}, "formation_energy_with_fermi_level_in_mid_gap_eV": 2.13, "growth_for_these_energies": {"favours_the_defect": "most", "chemical_potentials_from_elements_at_0_K_eV": {"Zr": -1.23, "Zn": -0.08}, "in_equilibrium_with": ["solid Zr₅Zn₃₉ from the Materials Project", "solid Zr₅Te₈ (structure by analogy)"]}, "unpaired_electrons": {"+2": 0, "+1": 1, "0": 2, "-1": 3}, "capture_of_a_carrier": {"charge_before": 0, "captures": "hole", "zero_phonon_line_eV": 1.33, "relaxation_energy_eV": 0.3, "mean_phonon_energy_meV": null, "huang_rhys_factor": null, "classical_barrier_to_nonradiative_capture_eV": null, "emission_peak_if_radiative_eV": 1.03, "emission_width_at_300_K_eV": 0.29}}, "bader_charges": {"method": "Bader's partition of r²SCAN+rVV10's density in our DFT code, on VASP's structures and spins, in units of e. They are usually much smaller than formal charges.", "by_the_cell's_charge": {"+2": {"guest": 1.77, "atom_that_it_replaces": 0.6, "nearest_neighbours": [{"element": "Te", "count": 4, "mean_charge": -0.73, "in_the_perfect_crystal": -0.6}]}, "+1": {"guest": 1.57, "atom_that_it_replaces": 0.6, "nearest_neighbours": [{"element": "Te", "count": 4, "mean_charge": -0.75, "in_the_perfect_crystal": -0.6}]}, "0": {"guest": 1.37, "atom_that_it_replaces": 0.6, "nearest_neighbours": [{"element": "Zn", "count": 3, "mean_charge": 0.48, "in_the_perfect_crystal": 0.6}, {"element": "Te", "count": 6, "mean_charge": -0.69, "in_the_perfect_crystal": -0.6}]}, "−1": {"guest": 1.15, "atom_that_it_replaces": 0.6, "nearest_neighbours": [{"element": "Zn", "count": 3, "mean_charge": 0.46, "in_the_perfect_crystal": 0.6}, {"element": "Te", "count": 6, "mean_charge": -0.7, "in_the_perfect_crystal": -0.6}]}}}, "second_code": {"method": "Our DFT code repeated the stable states in r²SCAN+rVV10 as single points on VASP's structures and spins, with its own PAW files and its own energies of the elements. It then searched each for a lower electronic state, with the spin free and the atoms held. The structures, the band edges, any change in a larger supercell and any hydrogen-like estimate are taken from the first calculation, so those aren't checked.", "levels_above_valence_band": {"(+2/+1)": {"VASP_eV": 0.7, "dft_eV": 0.72, "difference_as_percent_of_the_gap": 0.6}, "(+1/0)": {"VASP_eV": 1.33, "dft_eV": 1.32, "difference_as_percent_of_the_gap": -0.2}, "(0/−1)": {"VASP_eV": 1.99, "dft_eV": 1.99, "difference_as_percent_of_the_gap": 0.2}}, "formation_energy_from_the_elements_in_mid_gap": {"VASP_eV": 1.0, "dft_eV": 0.98, "difference_as_percent": -1.9}, "search_by_charge": {"+2": "It found no state more than 0.05 eV lower.", "+1": "It found no state more than 0.05 eV lower.", "0": "It found no state more than 0.05 eV lower.", "−1": "It found no state more than 0.05 eV lower."}}, "g0w0": {"method": "Our DFT code ran G₀W₀ from r²SCAN, without spin–orbit coupling, on the host's own cell, with a k-mesh of 4×4×4, and on the defect's closed shells, with the supercell's 54 sites and one k-point. A closed shell's quasiparticle gives the level with the atoms held, and our own code corrects that for the cell's size, taking its charge as a point. VASP's energy of the relaxation that follows is added where an electron leaves, and subtracted where one arrives. A level that takes several electrons at once is the mean of its steps. These levels weren't converged in the cell's size or checked against measurements, and a d or f level can depend strongly on the functional from which G₀W₀ starts.", "host's_gap_eV": 2.53, "levels": {"(+2/+1)": {"r²SCAN+rVV10's_level_as_percent_of_HSE06's_gap": 30, "G₀W₀'s_level_above_its_valence_band_eV": 0.98, "as_percent_of_its_gap": 39, "steps": [{"from_charge": 2, "to_charge": 1, "G₀W₀'s_level_with_the_atoms_held_eV": 1.15, "r²SCAN+rVV10's_relaxation_energy_eV": 0.16, "change_in_a_larger_supercell_eV": -0.01}]}}}}, "HSE06": {"method": {"name": "HSE06 supercell at one k-point, with the atoms relaxed from where r²SCAN+rVV10 left them after a search in PBEsol, and corrected for its size, with r²SCAN+rVV10's changes of energy in a larger supercell of 128 atoms", "program": "Our DFT code, after the semilocal runs in VASP 6.6.1, with our own scripts for the search, the relaxations and the size correction", "known_error": "As it's run here, against 33 measured levels of 4d and 5d metals on a site (21 in Si or Ge), this method was 0.12 eV off on average, or 10% of the gap (32% at worst), and mostly too high, where guessing mid-gap is 26% off. Any that it didn't find in the gap (6) count as at its edge. That passed our mark. The tests of the method as it's run here weren't blind: the calculation, and our rules for which values count, were refined after results on those cases had been seen, though nothing was fitted to them."}, "values": {"host_band_gap_eV": 2.32, "stable_charges": [2, 1, 0, -1], "transition_levels": [{"charges": "+2/+1", "above_valence_band_eV": 0.61, "below_conduction_band_eV": 1.71}, {"charges": "+1/0", "above_valence_band_eV": 1.37, "below_conduction_band_eV": 0.96}, {"charges": "0/-1", "above_valence_band_eV": 2.04, "below_conduction_band_eV": 0.28}], "capture_of_a_carrier": {"charge_before": 0, "captures": "hole", "zero_phonon_line_eV": 1.37, "relaxation_energy_eV": 0.31, "mean_phonon_energy_meV": null, "huang_rhys_factor": null, "classical_barrier_to_nonradiative_capture_eV": null, "emission_peak_if_radiative_eV": 1.06, "emission_width_at_300_K_eV": 0.3}}}, "DD-RSH-CAM": {"method": {"name": "DD-RSH-CAM supercell at one k-point, with the atoms relaxed from where r²SCAN+rVV10 left them after a search in PBEsol, and corrected for its size, with r²SCAN+rVV10's changes of energy in a larger supercell of 128 atoms", "program": "Our DFT code, after the semilocal runs in VASP 6.6.1, with our own scripts for the search, the relaxations and the size correction", "known_error": "As it's run here, against 31 measured levels of 4d and 5d metals on a site (21 in Si or Ge), this method was 0.17 eV off on average, or 13% of the gap (32% at worst), and mostly too high, where guessing mid-gap is 25% off. Any that it didn't find in the gap (6) count as at its edge. That passed our mark. It gave no value for 2 more. The tests of the method as it's run here weren't blind: the calculation, and our rules for which values count, were refined after results on those cases had been seen, though nothing was fitted to them."}, "values": {"host_band_gap_eV": 2.81, "stable_charges": [2, 1, 0, -1], "transition_levels": [{"charges": "+2/+1", "above_valence_band_eV": 0.79, "below_conduction_band_eV": 2.01}, {"charges": "+1/0", "above_valence_band_eV": 1.45, "below_conduction_band_eV": 1.35}, {"charges": "0/-1", "above_valence_band_eV": 2.24, "below_conduction_band_eV": 0.57}], "capture_of_a_carrier": {"charge_before": 0, "captures": "hole", "zero_phonon_line_eV": 1.45, "relaxation_energy_eV": 0.23, "mean_phonon_energy_meV": null, "huang_rhys_factor": null, "classical_barrier_to_nonradiative_capture_eV": null, "emission_peak_if_radiative_eV": 1.22, "emission_width_at_300_K_eV": 0.26}}}}, "formation_energy_from_the_elements_in_mid_gap": {"about": "The guest comes from its element at 0 K, and any atom that it replaces returns to its own, so no compound limits their chemical potentials. The Fermi level is in the middle of HSE06's gap, and each method has its own lowest charge there. The elements have r²SCAN's structures and magnetic orders in each method, but for weak moments and moves worth under 0.05 eV, and any change that r²SCAN found in a larger supercell is added in each. Unless it's noted otherwise, the r²SCAN and rev-vdW-DF2 values are VASP's, shifted by our DFT code's difference from it on single points in r²SCAN. The HSE06 value comes from the same code and supercells as its levels, with no dispersion forces. The rev-vdW-DF2 value comes from single points in VASP on r²SCAN's structures and spins, at each charge within 0.5 eV of the lowest in r²SCAN. HSE06's and rev-vdW-DF2's formation energies haven't been checked against measurements. HSE06's value rests on elemental Zr, and a hybrid is poorly suited to a metal with partly filled d bands.", "r²SCAN+rVV10": {"program": "VASP, shifted towards our DFT code", "charge": 1, "energy_eV": 0.98}, "HSE06": {"program": "our DFT code", "charge": 1, "energy_eV": 1.15, "by_charge_with_fermi_level_at_valence_band_top_eV": {"+2": -0.62, "+1": -0.01, "0": 1.36, "−1": 3.4}}, "rev-vdW-DF2": {"program": "VASP, shifted towards our DFT code", "charge": 1, "energy_eV": 1.31}, "agreement": {"on_the_sign": "they agree", "spread_eV": 0.33, "spread_as_percent_of_the_mean_size": 29}}, "explaining_quantities": {"about": "These are for the first supercell, and the charges that came out stable, except those whose energy is only an estimate. Each functional relaxes from the last one's structure, and stops once it's predicted to gain under 8 meV more (16 in r²SCAN, after its first step), so distances may be a few hundredths of an Å off its own minimum, or still the last one's. One k-point can split bonds that should be equal, by as much as 6% for a soft centre in a narrow gap, and so a splitting of that size doesn't show a real distortion. A guest's move off its site may be false too. Orbitals are Kohn–Sham ones at the supercell's one k-point, which misses the band edges, and count from that functional's own valence-band top with no correction for the cell's charge, so they aren't transition levels. The nearest atoms needn't all be bonded.", "host_band_edges_on_r²SCAN+rVV10's_structure_with_the_mean_potentials_aligned": {"r²SCAN+rVV10": {"valence_band_top_eV": 0.0, "conduction_band_bottom_eV": 1.84}, "HSE06": {"valence_band_top_eV": -0.28, "conduction_band_bottom_eV": 2.05}}, "host_static_permittivity_in_r²SCAN_principal_values": [10.3, 10.3, 10.3], "r²SCAN+rVV10": {"moments_and_shares": "within VASP's atomic spheres", "nearest_atoms_of_the_replaced_atom_Å": {"Te": [2.63, 2.63, 2.64, 2.64]}, "by_charge": {"+2": {"no_atom_moved_in_this_functional": true, "nearest_atoms_Å": {"Te": [2.75, 2.75, 2.75, 2.76]}, "guest_off_its_site_Å": 0.14, "largest_move_of_a_host_atom_Å": 0.19, "the_cell's_moment_μB": 0, "highest_filled_orbital": {"eV": -0.22, "percent_on_the_guest": 2}, "lowest_empty_orbital": {"eV": 1.01, "percent_on_the_guest": 75}}, "+1": {"nearest_atoms_Å": {"Te": [2.8, 2.8, 2.81, 2.82]}, "guest_off_its_site_Å": 0.12, "largest_move_of_a_host_atom_Å": 0.23, "the_cell's_moment_μB": 1, "moment_on_the_guest_μB": 0.65, "highest_filled_orbital": {"eV": 0.75, "percent_on_the_guest": 76}, "lowest_empty_orbital": {"eV": 1.27, "percent_on_the_guest": 76}}, "0": {"nearest_atoms_Å": {"Zn": [2.88, 2.9, 2.91], "Te": [2.95, 2.95, 2.95, 3.18, 3.18, 3.19]}, "guest_off_its_site_Å": 2.41, "largest_move_of_a_host_atom_Å": 0.3, "the_cell's_moment_μB": 2, "moment_on_the_guest_μB": 0.99, "highest_filled_orbital": {"eV": 0.95, "percent_on_the_guest": 61}, "lowest_empty_orbital": {"eV": 1.73, "percent_on_the_guest": 74}}, "-1": {"nearest_atoms_Å": {"Zn": [2.82, 2.84, 2.85], "Te": [3.03, 3.03, 3.03, 3.09, 3.09, 3.09]}, "guest_off_its_site_Å": 2.57, "largest_move_of_a_host_atom_Å": 0.29, "the_cell's_moment_μB": 3, "moment_on_the_guest_μB": 1.33, "highest_filled_orbital": {"eV": 1.54, "percent_on_the_guest": 69}, "lowest_empty_orbital": {"eV": 2.36, "percent_on_the_guest": 35}}}}, "HSE06": {"moments_and_shares": "Hirshfeld's and Voronoi's, in our DFT code", "nearest_atoms_of_the_replaced_atom_Å": {"Te": [2.63, 2.63, 2.64, 2.64]}, "by_charge": {"+2": {"nearest_atoms_Å": {"Te": [2.73, 2.73, 2.74, 2.74]}, "guest_off_its_site_Å": 0.13, "largest_move_of_a_host_atom_Å": 0.17, "the_cell's_moment_μB": 0, "highest_filled_orbital": {"eV": -0.26, "percent_on_the_guest": 2}, "lowest_empty_orbital": {"eV": 1.52, "percent_on_the_guest": 60}}, "+1": {"nearest_atoms_Å": {"Te": [2.78, 2.78, 2.79, 2.8]}, "guest_off_its_site_Å": 0.12, "largest_move_of_a_host_atom_Å": 0.21, "the_cell's_moment_μB": 1, "moment_on_the_guest_μB": 0.78, "highest_filled_orbital": {"eV": 0.63, "percent_on_the_guest": 62}, "lowest_empty_orbital": {"eV": 1.9, "percent_on_the_guest": 61}}, "0": {"nearest_atoms_Å": {"Zn": [2.9, 2.92, 2.92], "Te": [2.91, 2.92, 2.92, 3.14, 3.15, 3.15]}, "guest_off_its_site_Å": 2.42, "largest_move_of_a_host_atom_Å": 0.36, "the_cell's_moment_μB": 2, "moment_on_the_guest_μB": 1.21, "highest_filled_orbital": {"eV": 1.01, "percent_on_the_guest": 49}, "lowest_empty_orbital": {"eV": 2.33, "percent_on_the_guest": 52}}, "-1": {"nearest_atoms_Å": {"Zn": [2.82, 2.85, 2.85], "Te": [2.99, 2.99, 2.99, 3.06, 3.06, 3.06]}, "guest_off_its_site_Å": 2.57, "largest_move_of_a_host_atom_Å": 0.35, "the_cell's_moment_μB": 3, "moment_on_the_guest_μB": 1.64, "highest_filled_orbital": {"eV": 1.63, "percent_on_the_guest": 54}, "lowest_empty_orbital": {"eV": 2.9, "percent_on_the_guest": 22}}}}, "DD-RSH-CAM": {"moments_and_shares": "Hirshfeld's and Voronoi's, in our DFT code", "nearest_atoms_of_the_replaced_atom_Å": {"Te": [2.63, 2.63, 2.64, 2.64]}, "by_charge": {"+2": {"nearest_atoms_Å": {"Te": [2.74, 2.74, 2.74, 2.74]}, "guest_off_its_site_Å": 0.14, "largest_move_of_a_host_atom_Å": 0.18, "the_cell's_moment_μB": 0, "highest_filled_orbital": {"eV": -0.26, "percent_on_the_guest": 2}, "lowest_empty_orbital": {"eV": 1.83, "percent_on_the_guest": 59}}, "+1": {"nearest_atoms_Å": {"Te": [2.78, 2.78, 2.79, 2.79]}, "guest_off_its_site_Å": 0.12, "largest_move_of_a_host_atom_Å": 0.21, "the_cell's_moment_μB": 1, "moment_on_the_guest_μB": 0.78, "highest_filled_orbital": {"eV": 0.64, "percent_on_the_guest": 62}, "lowest_empty_orbital": {"eV": 2.2, "percent_on_the_guest": 60}}, "0": {"nearest_atoms_Å": {"Te": [2.89, 2.89, 2.9, 3.12, 3.13, 3.13], "Zn": [2.92, 2.93, 2.94]}, "guest_off_its_site_Å": 2.42, "largest_move_of_a_host_atom_Å": 0.45, "the_cell's_moment_μB": 2, "moment_on_the_guest_μB": 1.22, "highest_filled_orbital": {"eV": 1.03, "percent_on_the_guest": 50}, "lowest_empty_orbital": {"eV": 2.65, "percent_on_the_guest": 51}}, "-1": {"nearest_atoms_Å": {"Zn": [2.83, 2.86, 2.86], "Te": [2.98, 2.98, 2.98, 3.04, 3.04, 3.04]}, "guest_off_its_site_Å": 2.57, "largest_move_of_a_host_atom_Å": 0.41, "the_cell's_moment_μB": 3, "moment_on_the_guest_μB": 1.66, "highest_filled_orbital": {"eV": 1.68, "percent_on_the_guest": 54}, "lowest_empty_orbital": {"eV": 3.23, "percent_on_the_guest": 22}}}}}, "structure": {"host": {"relaxed_in": "r²SCAN+rVV10", "relaxed_by": "our DFT code", "cell": {"a": 6.081}, "sites": [["Zn", "4a", 0, 0, 0], ["Te", "4c", 0.25, 0.25, 0.25]], "starting_structure": "a measured one from the Crystallography Open Database"}, "defect_in_r²SCAN+rVV10": {"supercell_vectors_Å": [[9.122, 0.0, -9.122], [0.0, 9.122, -9.122], [9.122, 9.122, 0.0]], "the_16_nearest_atoms_from_the_guest_by_charge_Å": {"+2": [["Te", -1.62, -1.48, 1.66], ["Te", 1.67, -1.47, -1.62], ["Te", 1.54, 1.69, 1.54], ["Te", -1.53, 1.72, -1.52], ["Zn", -0.04, -2.97, -3.09], ["Zn", -3.09, -2.97, -0.05], ["Zn", 3.14, -2.97, 0.1], ["Zn", 0.09, -2.97, 3.14], ["Zn", -3.07, 0.09, -3.07], ["Zn", 3.11, 0.09, 3.11], ["Zn", -3.1, 0.24, 3.14], ["Zn", 3.14, 0.24, -3.1], ["Zn", 0.1, 3.24, -3.08], ["Zn", -3.08, 3.25, 0.1], ["Zn", 3.11, 3.24, -0.05], ["Zn", -0.06, 3.24, 3.11]], "+1": [["Te", -1.66, -1.55, 1.65], ["Te", 1.68, -1.54, -1.63], ["Te", -1.57, 1.74, -1.56], ["Te", 1.59, 1.72, 1.57], ["Zn", -0.01, -2.98, -3.08], ["Zn", 0.05, -2.98, 3.11], ["Zn", -3.1, -2.99, -0.02], ["Zn", 3.12, -2.98, 0.05], ["Zn", -3.05, 0.09, -3.06], ["Zn", 3.08, 0.09, 3.08], ["Zn", -3.08, 0.18, 3.11], ["Zn", 3.12, 0.18, -3.08], ["Zn", 0.06, 3.21, -3.06], ["Zn", -3.06, 3.21, 0.06], ["Zn", 3.09, 3.2, -0.03], ["Zn", -0.03, 3.2, 3.08]], "0": [["Zn", -1.68, 1.63, -1.68], ["Zn", 1.56, -1.71, -1.75], ["Zn", -1.76, -1.72, 1.56], ["Te", -0.15, -0.12, 2.94], ["Te", 2.94, -0.11, -0.14], ["Te", -0.05, 2.95, -0.05], ["Te", -0.12, -3.18, -0.12], ["Te", -3.18, -0.1, -0.11], ["Te", -0.11, -0.1, -3.18], ["Te", 2.73, 2.74, 2.73], ["Zn", 1.38, -1.65, 4.44], ["Zn", 4.44, -1.65, 1.37], ["Zn", -1.68, 1.41, 4.44], ["Zn", 1.4, 4.45, -1.65], ["Zn", 4.44, 1.42, -1.67], ["Zn", -1.65, 4.46, 1.4]], "-1": [["Zn", -1.56, 1.74, -1.57], ["Zn", -1.64, -1.6, 1.69], ["Zn", 1.69, -1.6, -1.64], ["Te", 0.07, 3.03, 0.07], ["Te", -0.02, 0.01, 3.03], ["Te", 3.03, 0.01, -0.02], ["Te", -3.09, -0.02, -0.03], ["Te", -0.05, -3.09, -0.05], ["Te", -0.02, -0.02, -3.09], ["Te", 2.84, 2.83, 2.83], ["Zn", 1.45, -1.54, 4.51], ["Zn", 4.52, -1.54, 1.45], ["Zn", -1.54, 4.52, 1.47], ["Zn", 1.47, 4.52, -1.54], ["Zn", 4.51, 1.48, -1.57], ["Zn", -1.57, 1.48, 4.51]]}}}, "notes": {"on all the methods": ["Charges from +2 to −4 were calculated, in a supercell of 54 atoms whose images lie 12.9 Å apart. There, at one mean-value k-point, away from Γ, VASP relaxed 98 defect structures with PBEsol, and then, with r²SCAN+rVV10, the best at each charge that the defect held. A relaxation stops, often at its first step in the second functional, once it is predicted to gain under 4 meV more in the first or 8 meV in the second (16 after its first step), and that gain is counted. One that runs out of steps may have up to 50 meV left. The size correction (after Kumagai and Oba) uses a static permittivity of 10.3. Of the structures in PBEsol, 48 began from random distortions, at charges of +2, +1, 0, −1, −2 and −3. Where PBEsol left other forms near the best there, the lowest few were relaxed in r²SCAN+rVV10 too. Last, eleven in PBEsol began from the best structure of a nearby charge. That stage, with its finds carried to nearby charges, lowered the first supercell's own state by 0.08 eV at 0 and 0.29 eV at −1.", "At a charge of 0 and −1 it has moved so far that it is really an interstitial beside a vacancy.", "Only the nearest neighbours are listed, so longer bonds may be left out.", "Every value leaves out spin–orbit coupling, which in r²SCAN+rVV10 narrows the host's gap by 0.27 eV (15%).", "The host was relaxed with its symmetry kept. On a coarser k-mesh that both codes took, VASP's gap with the supercell's PAW files differs from our DFT code's in HSE06 by −0.140 eV (−6.0%), and in DD-RSH-CAM by −0.109 eV (−3.9%). The conduction-band bottom is set by our DFT code's gap, so depths below it from VASP's cells would change by as much against VASP's own.", "DD-RSH-CAM's share of exact exchange comes from the electronic permittivity in r²SCAN, and wasn't made self-consistent. Fitted to the screening in the random-phase approximation on r²SCAN's bands, its inverse range is 1.19 Å⁻¹.", "The search can still miss a lower structure. In 91 settled defects of a random sample, twelve further random starting structures at each charge that they held lowered the least energy at some Fermi level by over 0.1 eV in 11, in r²SCAN's first supercell. The median of those falls was 0.4 eV (17% of the gap), and the largest 1.9 eV. Counting unstable charges too, 27 of 424 states fell by over 0.1 eV. This record's values include no such further random structures.", "At a charge of 0 and −1, the stage with random starts replaced the search's earlier state, for a gain of under 0.5 eV. That earlier state didn't go on to any larger supercell or hybrid, where it could be the lower. ", "To scale any error here, 0.1 eV is 4.3% of this crystal's gap in HSE06. The tests and other runs of ours that the methods' notes cite mostly used earlier builds of the programs."], "on r²SCAN+rVV10": ["Aligned by the mean electrostatic potential, HSE06's valence-band top lies 0.28 eV below r²SCAN+rVV10's, and its conduction-band bottom 0.21 eV above r²SCAN+rVV10's, whose gap is 1.84 eV with the supercell's settings. Unless it is said below, a deep level stays put while those edges move, so its depth changes by that edge's shift.", "With r²SCAN+rVV10, VASP also relaxed the states that are stable or nearly so in a larger supercell, of 128 atoms whose images lie 17.2 Å apart, and corrected them likewise. That changed their energies by +0.02 eV at +2, +0.01 eV at +1, +0.05 eV at 0, −0.01 eV at −1 and +0.20 eV at −2. The results include those changes, while the structures and the relaxation that follows a capture are the first cell's. Any other charge takes the change of the nearest one that was repeated. Counting from the valence-band top, the first cell alone gave (+2/+1) at 0.72 eV; (+1/0) at 1.29 eV; (0/−1) at 2.04 eV.", "At a charge of +2, it has 4 Te at 2.75 Å, where Zn had 4 Te at 2.63 Å. At a charge of +1, with one unpaired electron and 84% of the atoms' spin on one Zr, it has 4 Te at 2.81 Å, where Zn had 4 Te at 2.63 Å. At a charge of 0, with two unpaired electrons and 77% of the atoms' spin on one Zr, it has 3 Zn at 2.88 to 2.91 Å and 6 Te at 2.95 to 3.19 Å, where Zn had 4 Te at 2.63 Å (of which 1 Te is now 4.73 Å away), and lies 2.4 Å off the site. At a charge of −1, with three unpaired electrons and 73% of the atoms' spin on one Zr, it has 3 Zn at 2.82 to 2.85 Å and 6 Te at 3.03 to 3.09 Å, where Zn had 4 Te at 2.63 Å (of which 1 Te is now 4.90 Å away), and lies 2.6 Å off the site.", "At a charge of −2 it or the atoms near it can rearrange, but the best such structure that was found misses being stable by 0.33 eV where it comes nearest: it has 2 Zn at 2.69 Å and 4 Te at 2.71 to 2.97 Å, where Zn had 4 Te at 2.63 Å, and lies 0.7 Å off the site, and 2 Zn atoms have moved 1.5 to 1.7 Å towards the defect's site.", "At a charge of 0 the defect can capture a hole from the valence-band top, which frees 1.33 eV. The atoms then rearrange, by 23.4 amu^½ Å in mass-weighted distance, and give 0.30 eV to phonons, so the emission peaks at 1.03 eV. An atom moves by 1.5 Å or more, even to the nearest copy of the final structure. Any error in HSE06's gap passes into these energies. One pair of parabolas doesn't describe so long a move, so the phonons' energy, the Huang–Rhys factor and the barrier can't be trusted. This isn't the light of a transition within Zr's own d or f shells, which wasn't calculated. In our tests of an earlier version of this method in GaN, emission peaks were 0.15 to 0.9 eV too low, or 4 to 26% of its gap.", "Where Zr has a partly filled d or f shell, its levels are less sure, since r²SCAN misplaces such a shell.", "The chemical potentials rest on energies at 0 K in r²SCAN+rVV10, by our DFT code, of the elements, the host and any competing phases, each relaxed within its symmetry and searched for lower magnetic states in small cells. Those phases were picked from lists of known and predicted crystals by earlier calculations and learned potentials' estimates, so one may have been missed. Unmeasured cells that seem to be only the host with a little of the guest weren't counted.", "The potentials depend on a compound of which our lists have no measured structure. If it isn't really so stable, the defect would usually cost less."], "on HSE06": ["Our DFT code then relaxed the perfect cell and nine of the defect's structures in HSE06, on the same lattice but without dispersion forces. The perfect cell's atoms hardly moved. The valence-band top is the perfect cell's highest level, moved by HSE06's step from its k-point to the true top, and the gap of 2.3 eV is HSE06's by our DFT code.", "At each structure's end our DFT code searched for a lower electronic state, with the net spin free. The atoms were held in that search, so it can miss a state that is lower only once they have moved. For the states that count it found none more than 0.03 eV lower.", "With r²SCAN+rVV10, VASP also relaxed the states that are stable or nearly so in a larger supercell, of 128 atoms whose images lie 17.2 Å apart, and corrected them likewise. That changed their energies by +0.02 eV at +2, +0.01 eV at +1, +0.05 eV at 0, −0.01 eV at −1 and +0.20 eV at −2. HSE06 wasn't run in that cell, and its energies at those charges are given the same changes. Any other charge takes the change of the nearest one that was repeated.", "As the Fermi level rises through the gap, the defect's charge goes from +2 to +1, then 0, then −1. (+2/+1) lies 0.61 eV above the valence-band top and 1.71 eV below the conduction-band bottom. (+1/0) lies 1.37 eV above the valence-band top and 0.96 eV below the conduction-band bottom. (0/−1) lies 2.04 eV above the valence-band top and 0.28 eV below the conduction-band bottom.", "Counting from the valence-band top, the study from r²SCAN+rVV10's energies, in the same gap, has (+2/+1) at 0.70 eV; (+1/0) at 1.33 eV; (0/−1) at 1.99 eV.", "At a charge of +2, it has 4 Te at 2.74 Å, where Zn had 4 Te at 2.63 Å. At a charge of +1, with one unpaired electron and 77% of the atoms' spin on one Zr, it has 4 Te at 2.79 Å, where Zn had 4 Te at 2.63 Å. At a charge of 0, with two unpaired electrons and 60% of the atoms' spin on one Zr, it has 3 Zn at 2.91 Å and 6 Te at 2.91 to 3.15 Å, where Zn had 4 Te at 2.63 Å (of which 1 Te is now 4.68 Å away), and lies 2.4 Å off the site. At a charge of −1, with three unpaired electrons and 55% of the atoms' spin on one Zr, it has 3 Zn at 2.82 to 2.85 Å and 6 Te at 2.99 to 3.06 Å, where Zn had 4 Te at 2.63 Å (of which 1 Te is now 4.86 Å away), and lies 2.6 Å off the site.", "At a charge of −2 it can rearrange, but the best such structure that was found misses being stable by 0.52 eV where it comes nearest: it has 2 Zn at 2.70 Å and 4 Te at 2.69 to 2.96 Å, where Zn had 4 Te at 2.63 Å, and lies 0.8 Å off the site, and 2 Zn atoms have moved 1.5 to 1.6 Å towards the defect's site.", "The defect's own relaxation in HSE06 gained 0.00 eV at +2, 0.01 eV at +1, 0.04 eV at 0, 0.04 eV at −1, 0.03 eV at −2, 0.02 eV at −3 and 0.03 eV at −4.", "At a charge of 0 the defect can capture a hole from the valence-band top, which frees 1.37 eV. The atoms then rearrange, by 23.8 amu^½ Å in mass-weighted distance, and give 0.31 eV to phonons, so the emission peaks at 1.06 eV. An atom moves by 1.5 Å or more, even to the nearest copy of the final structure. Any error in HSE06's gap passes into these energies. One pair of parabolas doesn't describe so long a move, so the phonons' energy, the Huang–Rhys factor and the barrier can't be trusted. This isn't the light of a transition within Zr's own d or f shells, which wasn't calculated. This hybrid's light, as it's calculated here, wasn't checked against measurement.", "Where Zr has a partly filled d or f shell, its levels are less sure, since its starting structures and spins come from semilocal functionals, and a hybrid too can misplace such a shell."], "on DD-RSH-CAM": ["Our DFT code then relaxed the perfect cell and nine of the defect's structures in DD-RSH-CAM, on the same lattice but without dispersion forces. The perfect cell's atoms hardly moved. The valence-band top is the perfect cell's highest level, moved by DD-RSH-CAM's step from its k-point to the true top, and the gap of 2.8 eV is DD-RSH-CAM's by our DFT code. DD-RSH-CAM's share of exact exchange falls from 100% at short range to 13% at long range, which is the inverse of the crystal's electronic permittivity, and is half way between at 0.4 Å.", "At each structure's end our DFT code searched for a lower electronic state, with the net spin free. The atoms were held in that search, so it can miss a state that is lower only once they have moved. For the states that count it found none more than 0.03 eV lower.", "With r²SCAN+rVV10, VASP also relaxed the states that are stable or nearly so in a larger supercell, of 128 atoms whose images lie 17.2 Å apart, and corrected them likewise. That changed their energies by +0.02 eV at +2, +0.01 eV at +1, +0.05 eV at 0, −0.01 eV at −1 and +0.20 eV at −2. DD-RSH-CAM wasn't run in that cell, and its energies at those charges are given the same changes. Any other charge takes the change of the nearest one that was repeated.", "As the Fermi level rises through the gap, the defect's charge goes from +2 to +1, then 0, then −1. (+2/+1) lies 0.79 eV above the valence-band top and 2.01 eV below the conduction-band bottom. (+1/0) lies 1.45 eV above the valence-band top and 1.35 eV below the conduction-band bottom. (0/−1) lies 2.24 eV above the valence-band top and 0.57 eV below the conduction-band bottom.", "Counting from the valence-band top, the study from r²SCAN+rVV10's energies, in HSE06's gap of 2.3 eV, has (+2/+1) at 0.70 eV; (+1/0) at 1.33 eV; (0/−1) at 1.99 eV. That puts (+2/+1) 1.62 eV, (+1/0) 1.00 eV and (0/−1) 0.34 eV below HSE06's conduction-band bottom.", "At a charge of +2, it has 4 Te at 2.74 Å, where Zn had 4 Te at 2.63 Å. At a charge of +1, with one unpaired electron and 78% of the atoms' spin on one Zr, it has 4 Te at 2.78 Å, where Zn had 4 Te at 2.63 Å. At a charge of 0, with two unpaired electrons and 61% of the atoms' spin on one Zr, it has 6 Te at 2.89 to 3.13 Å and 3 Zn at 2.93 Å, where Zn had 4 Te at 2.63 Å (of which 1 Te is now 4.60 Å away), and lies 2.4 Å off the site. At a charge of −1, with three unpaired electrons and 55% of the atoms' spin on one Zr, it has 3 Zn at 2.83 to 2.86 Å and 6 Te at 2.98 to 3.04 Å, where Zn had 4 Te at 2.63 Å (of which 1 Te is now 4.79 Å away), and lies 2.6 Å off the site.", "At a charge of −2 it can rearrange, but the best such structure that was found misses being stable by 0.41 eV where it comes nearest: it has 4 Te at 2.69 to 2.95 Å and 2 Zn at 2.73 Å, where Zn had 4 Te at 2.63 Å, and lies 0.8 Å off the site, and 2 Zn atoms have moved 1.5 to 1.6 Å towards the defect's site.", "The defect's own relaxation in DD-RSH-CAM gained 0.01 eV at +2, 0.03 eV at +1, 0.10 eV at 0, 0.10 eV at −1, 0.08 eV at −2, 0.08 eV at −3 and 0.09 eV at −4.", "At a charge of 0 the defect can capture a hole from the valence-band top, which frees 1.45 eV. The atoms then rearrange, by 24.2 amu^½ Å in mass-weighted distance, and give 0.23 eV to phonons, so the emission peaks at 1.22 eV. An atom moves by 1.5 Å or more, even to the nearest copy of the final structure. Any error in DD-RSH-CAM's gap passes into these energies. One pair of parabolas doesn't describe so long a move, so the phonons' energy, the Huang–Rhys factor and the barrier can't be trusted. This isn't the light of a transition within Zr's own d or f shells, which wasn't calculated. This hybrid's light, as it's calculated here, wasn't checked against measurement.", "Where Zr has a partly filled d or f shell, its levels are less sure, since its starting structures and spins come from semilocal functionals, and a hybrid too can misplace such a shell."]}, "run_times": ["HSE06 single point, with a search for lower states, in our DFT code, 2 runs (54 atoms): 269 to 1,594 s each on 8 vCPUs (AMD EPYC, Intel Xeon).", "HSE06 relaxation, with a search for lower states, in our DFT code, 10 runs (54 atoms): 138 to 1,646 s each on 8 vCPUs (AMD EPYC, Intel Xeon).", "HSE06 band edges of the host in our DFT code (2 atoms): 6 s on 16 vCPUs (AMD EPYC).", "DD-RSH-CAM single point, with a search for lower states, in our DFT code, 2 runs (54 atoms): 371 to 907 s each on 8 vCPUs (AMD EPYC).", "DD-RSH-CAM relaxation, with a search for lower states, in our DFT code, 10 runs (54 atoms): 108 to 2,975 s each on 8 vCPUs (AMD EPYC, Intel Xeon).", "DD-RSH-CAM band edges of the host in our DFT code (2 atoms): 7 s on 16 vCPUs (AMD EPYC).", "HSE06 single point of a reference in our DFT code, 2 runs (2 atoms): 15 to 18 s each on 8 vCPUs (AMD EPYC).", "r²SCAN+rVV10 single point, with a search for lower states, in our DFT code, 5 runs (54 atoms): 46 to 266 s each on 8 vCPUs (AMD EPYC, Intel Xeon).", "r²SCAN+rVV10 single point of a reference in our DFT code, 2 runs (2 atoms): 6 to 8 s each on 8 vCPUs (AMD EPYC).", "G₀W₀ of the host in our DFT code (2 atoms): 7 s on 16 vCPUs (AMD EPYC).", "G₀W₀ of a doped supercell in our DFT code (54 atoms): 99 s on 16 vCPUs (Intel Xeon)."]}